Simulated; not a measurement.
{"formula": "Fr2NaPuI6", "space_group": "Fm-3m", "property": "Bader charges", "method": {"name": "r²SCAN+U (U = 1 eV on Pu), with Bader's analysis of the density", "program": "our DFT code", "known_error": "In our tests on over 100 crystals, our DFT code's and VASP's mean charges of an element differed by 0.01 e in the median, and by about 0.3 e at most, in perchlorates, where our DFT code's match a calculation with all the electrons."}, "notes": ["A Bader charge is not an oxidation state: in a salt it's usually smaller, and in an alloy it also counts how the atoms share the space.", "Our own script averages the atoms' charges, and gives any maximum of the density on a bond between two like atoms of a non-metal or metalloid to those atoms.", "The values leave out spin–orbit coupling.", "The remaining notes are on the crystal's structure and ground state.", "Nearly all the compounds of Fr from which the hull is built are copies of like elements' compounds, so a missing competing phase is likelier than usual.", "With spin–orbit coupling a gap in r²SCAN+U is usually too narrow, so it needn't be nearer the real one than the gap without.", "r²SCAN+U can choose the wrong magnetic order, or give one to a crystal that really has none."], "caution": "The crystal's structure or ground state is in some doubt; see the notes after the results.", "structure": {"cell": {"a": 12.43}, "sites": [["Fr", "8c", 0.25, 0.25, 0.25], ["Na", "4a", 0, 0, 0], ["Pu", "4b", 0.5, 0.5, 0.5], ["I", "24e", 0.2516, 0, 0]], "relaxed_in": "r²SCAN+U (U = 1 eV on Pu)", "starting_structure": "a guess, made by putting other elements into another crystal's structure, with its cell estimated from like compounds, by learned potentials and a fit to DFT's volumes"}, "values": {"mean_charges_e": {"Fr": 0.87, "Na": 0.87, "Pu": 1.79, "I": -0.73}, "mean_basin_volumes_Å3": {"Fr": 50.8, "Na": 9.8, "Pu": 22.5, "I": 56.6}}, "ground_state": {"method": "r²SCAN+U", "program": "our DFT code", "energy_above_hull_meV_per_atom": 0, "magnetic_order": "ferromagnetic", "kind_of_order_is_decided_in_this_method": false}, "notes_on_the_results": {"notes": ["The remaining notes are on the crystal's structure and ground state.", "The ground state's moments on plutonium are the spins alone, without the orbital moments that spin–orbit coupling brings. The real moments on plutonium, and their order, may be quite different, or they may vanish.", "The magnetic order is undecided, since the lowest states are too close to rank with confidence. The spins lie 8.8 Å or more apart and hardly couple, so they would be paramagnetic at all but the lowest temperatures.", "The gap depends on the order: in r²SCAN+U and on the same k-points, another state, with opposed spins and no net moment, has a gap that is 0.11 eV wider."]}, "run_times": {"this_property": ["Our DFT code, r²SCAN+U single point with Bader charges (10 atoms, 108 k-points, spin-polarised): 2.6 min on 4 vCPUs (Intel Xeon)."]}}